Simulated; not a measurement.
{"formula": "MnNiPtCu", "space_group": "F-43m", "property": "relaxed structure and formation energy", "method": {"name": "r²SCAN", "program": "our DFT code", "known_error": "On magnetic metals in our tests, it missed measured formation enthalpies by 0.08 eV per atom and volumes by 2% on average. Its competing phases and elements may have used any of our builds. Put on one zero, their energies agreed within 0.13 meV per atom in nine of ten, but about one magnetic run in fifty ended in another state."}, "notes": ["A learned potential took the relaxation's first steps, and DFT finished it. No distortion of lower symmetry was looked for, except any that an order of spins or orbitals brings, so the crystal may be unstable against one.", "The values with spin–orbit coupling rest on a further run, with no atom moved and the spins started along c. All the others leave it out. In our tests on six compounds, our DFT code and VASP differed by 0.01 eV per atom on average in the coupling's effect on the formation energy.", "The hull is built from a list of measured and predicted phases of these elements, in the same method. Most of those were relaxed by a learned potential and then loosely by DFT, which in a few left the potential's cell as it was.", "In our tests the cohesive energies of 22 transition metals missed by 0.4 eV per atom on average, and a compound carries its elements' errors in proportion.", "The states at the Fermi level are averaged over about 0.1 eV.", "Our list of phases has no other structure of this formula, so none was compared.", "r²SCAN can give a metal moments that are too large, or that the real one lacks, and can choose the wrong order."], "values": {"formation_energy_eV_per_atom": -0.269, "energy_above_hull_meV_per_atom": 111, "cohesive_energy_eV_per_atom": 4.63, "band_gap_eV": 0.0, "states_at_fermi_level_per_eV_per_atom": 0.4, "unenhanced_sommerfeld_coefficient_mJ_per_K2_per_mol_of_atoms": 0.94, "density_g_per_cm3": 11.91, "volume_Å3_per_atom": 12.97, "magnetic_order": "ferromagnetic", "kind_of_order_is_decided_in_this_method": true, "net_moment_μB_per_formula_unit": 4.68, "formation_energy_with_spin_orbit_eV_per_atom": -0.259, "band_gap_with_spin_orbit_eV": 0.0, "states_at_fermi_level_with_spin_orbit_per_eV_per_atom": 0.41, "dimensions_of_bonding": 3, "is_polar": false, "nearest_neighbours_Å": {"Mn–Ni": 2.56, "Mn–Pt": 2.56, "Ni–Cu": 2.56}, "neighbours": {"Mn": "4 Pt at 2.56 Å, 4 Ni at 2.56 Å and 6 Cu at 2.96 Å", "Ni": "4 Mn at 2.56 Å, 4 Cu at 2.56 Å and 6 Pt at 2.96 Å", "Pt": "4 Mn at 2.56 Å, 4 Cu at 2.56 Å and 6 Ni at 2.96 Å", "Cu": "4 Ni at 2.56 Å, 4 Pt at 2.56 Å and 6 Mn at 2.96 Å"}, "lowest_mixture_of_other_formulas": [{"formula": "MnPt", "space_group": "P4/mmm", "share_of_atoms": 0.5, "formation_energy_eV_per_atom": -0.76, "structure_is_from": "the Materials Project"}, {"formula": "Cu", "share_of_atoms": 0.25}, {"formula": "Ni", "share_of_atoms": 0.25}], "energy_above_that_mixture_meV_per_atom": 111}, "structure": {"cell": {"a": 5.921}, "sites": [["Mn", "4a", 0, 0, 0], ["Ni", "4c", 0.25, 0.25, 0.25], ["Pt", "4d", 0.75, 0.75, 0.75], ["Cu", "4b", 0.5, 0.5, 0.5]], "relaxed_in": "r²SCAN", "before_relaxation": {"source": "a calculated one from the Alexandria database", "space_group": "F-43m", "cell": {"a": 5.956}, "sites": [["Mn", "4a", 0, 0, 0], ["Ni", "4c", 0.25, 0.25, 0.25], ["Pt", "4d", 0.75, 0.75, 0.75], ["Cu", "4b", 0.5, 0.5, 0.5]]}}, "notes_on_the_results": {"notes": ["The formation energy is relative to antiferromagnetic δ-Mn (lower in r²SCAN than its usual form), ferromagnetic fcc Ni, fcc Pt and fcc Cu."]}, "run_times": {"relaxation_and_ground_state": ["The learned potential PET-OMat, first guess at the structure, which DFT may not use (4 atoms): 11 s on 4 vCPUs (AMD EPYC).", "Our DFT code, r²SCAN single point, 6 runs (spin-polarised): from 6 s (4 atoms, 6×6×6 k-mesh) to 32 s (8 atoms, 864 k-points) on 4 vCPUs (Intel Xeon), summing to 88 s.", "Our DFT code, r²SCAN single point, 3 runs (16 atoms, spin-polarised): from 22 s (256 k-points, light settings) to 27 s (432 k-points) on 16 vCPUs (Intel Xeon), summing to 73 s.", "Our DFT code, r²SCAN relaxation (4 atoms, 9×9×9 k-mesh, spin-polarised, 5 steps): 9 s on 4 vCPUs (Intel Xeon).", "Our DFT code, r²SCAN relaxation, 3 runs (spin-polarised, 4 steps): from 14 s (8 atoms, 392 k-points) to 20 s (16 atoms, 196 k-points) on 16 vCPUs (Intel Xeon), summing to 50 s.", "Our DFT code, r²SCAN single point with band energies (4 atoms, 16×16×16 k-mesh, bands at 145 k-points, spin-polarised): 20 s on 4 vCPUs (Intel Xeon).", "Our DFT code, r²SCAN single point with density of states (4 atoms, 14×14×14 k-mesh, spin-polarised): 15 s on 4 vCPUs (Intel Xeon).", "Our DFT code, r²SCAN+SOC single point with density of states (4 atoms, 14×14×14 k-mesh): 37 s on 16 vCPUs (Intel Xeon).", "Together these used 52 vCPU-minutes."]}}